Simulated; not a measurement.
{"formula": "Hf6PtIn2", "space_group": "P-62m", "property": "plasma frequency and Fermi velocity", "method": {"name": "r²SCAN", "program": "The DFT code and BoltzTraP2 26.3.1", "known_error": "In our tests on 28 metals, its plasma frequencies missed the measured ones by 13% in the median and were mostly too high, most of all in the magnets Fe and FeSn, at 1.7 and 2.6 times the measured."}, "notes": ["BoltzTraP2 interpolated the bands from 100 irreducible k-points. The sums over the Fermi surface are at 300 K, without spin–orbit coupling. The plasma frequency is Drude's, unscreened. All electrons are taken to have one mean free path λ, which isn't calculated. Correlations that make electrons heavier are left out."], "caution": "Some of these results are doubtful; see the notes after them.", "structure": {"cell": {"a": 8.076, "c": 3.411}, "sites": [["Hf", "3f", 0.3926, 0, 0], ["Hf", "3g", 0.7421, 0, 0.5], ["Pt", "1a", 0, 0, 0], ["In", "2d", "1/3", "2/3", 0.5]], "relaxed_in": "r²SCAN", "starting_structure": "a calculated one from the Alexandria database"}, "values": {"plasma_frequency_eV": 3.8, "rms_fermi_velocity_1e5_m_per_s": 4.07, "resistivity_times_mean_free_path_1e-16_ohm_m2": 14.5, "lowest_plasma_frequency_eV": 1.72, "highest_plasma_frequency_eV": 6.12, "resistivity_times_mean_free_path_along_best_axis_1e-16_ohm_m2": 5.85, "resistivity_times_mean_free_path_along_worst_axis_1e-16_ohm_m2": 56.1}, "ground_state": {"method": "r²SCAN", "program": "dft", "energy_above_hull_meV_per_atom": 0, "magnetic_order": "none"}, "notes_on_the_results": {"notes": ["The plasma frequency is 1.72 eV in the ab plane and 6.12 along c, with a root mean square of 3.80. On their own k-mesh, these sums have 0.71 states per eV and atom at the Fermi level.", "The resistivity times λ is 56.1 × 10⁻¹⁶ Ω m² in the ab plane and 5.85 along c, with a harmonic mean of 14.5.", "Its free electrons move almost only along one direction. Such a metal often opens a gap by a Peierls distortion, which needs a larger cell or less symmetry than the relaxation allows."]}, "run_times": {"this_property": ["r²SCAN single point with band energies, 2 runs (9 atoms, 300 k-points): 44 s (bands at 56 k-points) and 59 s (bands at 100 k-points) on 4 vCPUs (AMD EPYC).", "r²SCAN single point with band energies (9 atoms, 300 k-points, bands at 320 k-points): 41 s on 16 vCPUs (AMD EPYC).", "BoltzTraP2, band interpolation and Boltzmann transport, 2 runs (9 atoms, 10 bands): 3 s (56 irreducible k-points) and 3 s (100 irreducible k-points) on 4 vCPUs (Intel Xeon).", "Together these used 18 vCPU-minutes."]}}